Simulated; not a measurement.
{"formula": "CaWN3", "space_group": "C2/m", "property": "relaxed structure and formation energy", "method": {"name": "r²SCAN", "program": "our DFT code", "known_error": "On compounds other than oxides and halides in our tests, it missed measured formation enthalpies by 0.06 eV per atom and volumes by 1.6% on average. Its competing phases and elements may have used one too. Put on one zero, their energies agreed within 0.13 meV per atom in nine of ten, but about one magnetic run in fifty ended in another state."}, "notes": ["A learned potential took the relaxation's first steps, and DFT finished it. No distortion of lower symmetry was looked for, except any that an order of spins or orbitals brings, so the crystal may be unstable against one.", "The values with spin–orbit coupling rest on a further run, with no atom moved. All the others leave it out. In our tests on six compounds, our DFT code and VASP differed by 0.01 eV per atom on average in the coupling's effect on the formation energy.", "The hull is built from a list of measured and predicted phases of these elements, in the same method. Most of those were relaxed by a learned potential and then loosely by DFT, which in a few left the potential's cell as it was.", "In our tests the cohesive energies of 22 transition metals missed by 0.4 eV per atom on average, and a compound carries its elements' errors in proportion.", "A label such as N1 counts that element's sites, in the structure's order.", "The formation energy is relative to fcc Ca, bcc W and N₂ molecules.", "The relaxed crystal is itself among the listed phases, one from the Materials Project."], "values": {"formation_energy_eV_per_atom": -0.8, "energy_above_hull_meV_per_atom": 103, "cohesive_energy_eV_per_atom": 5.68, "band_gap_eV": 0.85, "gap_is_direct": false, "least_direct_gap_eV": 0.92, "density_g_per_cm3": 6.1, "volume_Å3_per_atom": 14.47, "magnetic_order": "none", "formation_energy_with_spin_orbit_eV_per_atom": -0.788, "band_gap_with_spin_orbit_eV": 0.84, "least_direct_gap_with_spin_orbit_eV": 0.92, "dimensions_of_bonding": 3, "is_polar": false, "nearest_neighbours_Å": {"N–N": 1.33, "W–N": 1.77, "Ca–N": 2.33}, "neighbours": {"Ca": "7 N at 2.33 to 2.65 Å", "W": "5 N at 1.77 to 2.09 Å and 2 W at 3.22 Å", "N1": "3 W (2 at 2.00 and 1 at 2.09 Å) and 1 Ca at 2.43 Å", "N2": "1 W at 1.77 Å and 2 Ca at 2.33 Å", "N3": "1 N at 1.33 Å, 1 W at 1.92 Å (N–N–W 163°) and 4 Ca (2 at 2.64 and 2 at 2.65 Å)"}, "shortest_distances_of_other_pairs_Å": {"Ca–W": 3.36, "Ca–Ca": 3.62}, "lowest_mixture_of_other_formulas": [{"formula": "Ca3W2N6", "space_group": "I4/mmm", "share_of_atoms": 0.733, "formation_energy_eV_per_atom": -1.102, "structure_is_by_analogy": true}, {"formula": "W2N3", "space_group": "Cm", "share_of_atoms": 0.167, "formation_energy_eV_per_atom": -0.562, "structure_is_from": "the Materials Project"}, {"formula": "N2", "space_group": "Pa-3", "share_of_atoms": 0.1, "formation_energy_eV_per_atom": -0.016, "structure_is_from": "the Materials Project"}], "energy_above_that_mixture_meV_per_atom": 103}, "structure": {"cell": {"a": 14.426, "b": 3.618, "c": 5.778, "beta": 106.27}, "sites": [["Ca", "4i", 0.0897, 0, 0.291], ["W", "4i", 0.343, 0, 0.1253], ["N", "4i", 0.1918, 0, 0.0214], ["N", "4i", 0.3703, 0, 0.4443], ["N", "4i", 0.4656, 0, 0.0564]], "relaxed_in": "r²SCAN", "before_relaxation": {"source": "a calculated one from the Materials Project", "space_group": "C2/m", "cell": {"a": 14.451, "b": 3.63, "c": 5.797, "beta": 106.27}, "sites": [["Ca", "4i", 0.0898, 0, 0.2909], ["W", "4i", 0.3431, 0, 0.1254], ["N", "4i", 0.1918, 0, 0.0208], ["N", "4i", 0.3702, 0, 0.4444], ["N", "4i", 0.4655, 0, 0.056]]}}, "notes_on_the_results": {"notes": ["Through its 7 N, Ca shares faces with 3 Ca, edges with 2 Ca and 2 W, and corners with 5 W. Through its 5 N, W shares edges with 2 Ca and 2 W, and corners with 5 Ca and 2 W (W–N–W 129°).", "Another structure of this formula, one built by analogy with a form of SrWN₃, in space group P1, lies 15 meV per atom below the crystal. That structure has a formation energy of −0.815 eV per atom and 13.5 Å³ per atom, and is listed with 10 atoms in its primitive cell. On its own mesh of k-points, that structure's gap is 1.2 eV in r²SCAN.", "No moments survive from a start with parallel spins.", "The band gap is indirect, from a point near k = (1, 0.42, 0) to the zone-boundary point k = (1, 0, 0). The least direct gap lies at the zone-boundary point k = (1, 0, 0). Here k is in the reciprocal axes of the conventional cell.", "At its size, the gap in r²SCAN is typically 20 to 40% too narrow, by our tests, and can be under half the real one."]}, "run_times": {"relaxation_and_ground_state": ["Our DFT code, r²SCAN single point, 4 runs (10 atoms): from 6 s (64 k-points, spin-polarised) to 10 s (96 k-points) on 4 vCPUs, summing to 31 s.", "Our DFT code, r²SCAN relaxation (10 atoms, 135 k-points, 8 steps): 15 s on 4 vCPUs (AMD EPYC 9R45).", "Our DFT code, r²SCAN single point with band energies, 3 runs (10 atoms, 200 k-points): from 7 s (bands at 24 k-points) to 23 s (bands at 241 k-points) on 4 vCPUs, summing to 42 s.", "Our DFT code, r²SCAN+SOC single point with band energies (10 atoms, 96 k-points, bands at 11 k-points): 6 s on 16 vCPUs (AMD EPYC).", "Together these used 7.5 vCPU-minutes."]}}